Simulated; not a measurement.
{"formula": "KTlCdF4", "space_group": "I4mm", "property": "relaxed structure and formation energy", "method": {"name": "r²SCAN", "program": "our DFT code", "known_error": "On oxides and halides in our tests, it missed measured formation enthalpies by 0.07 eV per atom and volumes by 1% on average. Its competing phases and elements may have used any of our builds. Put on one zero, their energies agreed within 0.13 meV per atom in nine of ten, but about one magnetic run in fifty ended in another state."}, "notes": ["A learned potential took the relaxation's first steps, and DFT finished it. No distortion of lower symmetry was looked for, except any that an order of spins or orbitals brings, so the crystal may be unstable against one.", "The values with spin–orbit coupling rest on a further run, with no atom moved. All the others leave it out. In our tests on six compounds, our DFT code and VASP differed by 0.01 eV per atom on average in the coupling's effect on the formation energy.", "The hull is built from a list of measured and predicted phases of these elements, in the same method. Most of those were relaxed by a learned potential and then loosely by DFT, which in a few left the potential's cell as it was.", "Without spin–orbit coupling, which lowers free atoms of Tl, Pb, Bi and Po, the cohesive energy is too high.", "A label such as F1 counts that element's sites, in the structure's order.", "The formation energy is relative to bcc K, hcp Tl, hcp Cd and F₂ molecules.", "Our list of phases has no other structure of this formula, so none was compared.", "Without spin–orbit coupling, the gap in r²SCAN of a halide of Tl or Pb is typically about 10% too narrow.", "With spin–orbit coupling a gap in r²SCAN is usually too narrow, so it needn't be nearer the real one than the gap without."], "structure": {"cell": {"a": 4.374, "c": 13.468}, "sites": [["K", "2a", 0, 0, 0], ["Tl", "2a", 0, 0, 0.2929], ["Cd", "2a", 0, 0, 0.6429], ["F", "2a", 0, 0, 0.4759], ["F", "2a", 0, 0, 0.8072], ["F", "4b", 0, 0.5, 0.1308]], "relaxed_in": "r²SCAN", "before_relaxation": {"source": "a calculated one from the Alexandria database", "space_group": "I4mm", "cell": {"a": 4.467, "c": 13.682}, "sites": [["K", "2a", 0, 0, 0], ["Tl", "2a", 0, 0, 0.2941], ["Cd", "2a", 0, 0, 0.643], ["F", "2a", 0, 0, 0.4762], ["F", "2a", 0, 0, 0.8074], ["F", "4b", 0, 0.5, 0.1321]]}}, "values": {"formation_energy_eV_per_atom": -2.442, "energy_above_hull_meV_per_atom": 30, "cohesive_energy_eV_per_atom": 3.52, "band_gap_eV": 4.33, "gap_is_direct": true, "least_direct_gap_eV": 4.33, "density_g_per_cm3": 5.57, "volume_Å3_per_atom": 18.4, "magnetic_order": "none", "formation_energy_with_spin_orbit_eV_per_atom": -2.413, "band_gap_with_spin_orbit_eV": 4.11, "least_direct_gap_with_spin_orbit_eV": 4.11, "dimensions_of_bonding": 3, "is_polar": true, "nearest_neighbours_Å": {"Cd–F": 2.19, "Tl–F": 2.46, "K–F": 2.6}, "neighbours": {"K": "9 F (1 at 2.60, 4 at 2.81 and 4 at 3.11 Å)", "Tl": "1 F at 2.46 Å [8 more F at 3.09 to 3.10 Å]", "Cd": "6 F (4 at 2.19, 1 at 2.21 and 1 at 2.25 Å) [CdF₆ octahedron, angles 86 to 94°]", "F1": "1 Cd at 2.25 Å, 1 Tl at 2.46 Å (Cd–F–Tl 180°) and 4 K at 3.11 Å", "F2": "1 Cd at 2.21 Å and 1 K at 2.60 Å", "F3": "2 Cd at 2.19 Å (171° apart) and 2 K at 2.81 Å"}, "shortest_distances_of_other_pairs_Å": {"K–Cd": 3.64, "Tl–Cd": 3.69, "K–Tl": 3.95}, "lowest_mixture_of_other_formulas": [{"formula": "KCdF3", "space_group": "Pnma", "share_of_atoms": 0.714, "formation_energy_eV_per_atom": -2.707, "structure_is_from": "the Materials Project"}, {"formula": "TlF", "space_group": "Pbcm", "share_of_atoms": 0.286, "formation_energy_eV_per_atom": -1.882, "structure_is_from": "the Materials Project"}], "energy_above_that_mixture_meV_per_atom": 30}, "notes_on_the_results": {"notes": ["Through its 6 F, Cd shares corners with 4 Cd (Cd–F–Cd 171°). That count leaves out K and Tl.", "No moments survive from a start with parallel spins.", "The band gap is direct, at the zone-boundary point k = (0.5, 0, 0.5). The valence bands are as high at a point near k = (0.5, 0, 0), to within 0.01 eV. Here k is in the reciprocal axes of the conventional cell."]}, "run_times": {"relaxation_and_ground_state": ["The learned potential PET-MAD, first guess at the structure, which DFT may not use (7 atoms): 9 s on 4 vCPUs (AMD EPYC).", "Our DFT code, r²SCAN single point, 3 runs (7 atoms): from 5 s (75 k-points) to 17 s (64 k-points, spin-polarised) on 4 vCPUs (Intel Xeon), summing to 33 s.", "Our DFT code, r²SCAN relaxation (7 atoms, 64 k-points, 5 steps): 10 s on 4 vCPUs (Intel Xeon).", "Our DFT code, r²SCAN single point with band energies, 2 runs (7 atoms, 64 k-points): 11 s (bands at 54 k-points) and 11 s (bands at 18 k-points) on 4 vCPUs (Intel Xeon).", "Our DFT code, r²SCAN+SOC single point with band energies (7 atoms, 75 k-points, bands at 8 k-points): 12 s on 4 vCPUs (Intel Xeon).", "Our DFT code, r²SCAN+SOC single point with band energies (7 atoms, 75 k-points, with a search for the band edges over many further k-points): 11 s on 16 vCPUs (Intel Xeon).", "Together these used 8.7 vCPU-minutes."]}}